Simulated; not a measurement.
{"formula": "P3N5", "space_group": "Imm2", "property": "orbital make-up of the electronic states", "method": {"name": "r²SCAN, with Löwdin's projections of the states", "program": "our DFT code", "known_error": "In our tests on 61 crystals, our DFT code and VASP agreed within 0.05 eV on a centre and 1 point on a share nine times in ten, but another choice of orbitals often changes a share by 10 to 60% of itself, and typically moves a centre by 0.1 eV, or by 0.3 for an early metal's d and 0.7 for a metal's p."}, "notes": ["Our DFT code projects the states on free atoms' orbitals, made orthogonal by Löwdin's method, and our own script averages over energy, so counts and shares are approximate.", "A shell's centre is the mean energy of the middle 80% of its filled states, over all its element's atoms, and its marks are the means around their 10% and 90% points. Its count includes its share of the bonds, so a formally empty shell has one too.", "Energies are from the valence-band top, and states are counted down to −12 eV. A shell may have gaps between its marks, so its centre is a mean and needn't be a level. Weight in a distant band can pull a mark far out, and the centre too.", "The shares of the highest filled and the lowest empty state are means over any states that are degenerate with them. Those within 0.3 eV can differ, since a flatter band nearby can outweigh that state.", "The rest of the states lies in shells that aren't named, such as most elements' outer s, or in no orbital, as between the atoms.", "The remaining notes are on the crystal's structure and ground state.", "The measured crystal that matches it was made under high pressure, and may be only metastable at normal pressure.", "A real form can lie above another if it is made at high pressure or temperature. DFT can also misrank two forms, as r²SCAN puts rutile above anatase, and hcp Co above bcc.", "The gap in r²SCAN is typically 20 to 30% too narrow, by our tests."], "caution": "Some of these results are doubtful; see the notes after them.", "structure": {"cell": {"a": 2.616, "b": 12.933, "c": 4.433}, "sites": [["P", "2a", 0, 0, 0], ["P", "4d", 0, 0.3176, 0.1532], ["N", "2b", 0, 0.5, 0.6971], ["N", "4d", 0, 0.1039, 0.7769], ["N", "4d", 0, 0.2249, 0.427]], "relaxed_in": "r²SCAN", "starting_structure": "a measured one from the Crystallography Open Database"}, "values": {"filled_shells": {"P 3p": {"electrons_per_atom": 1.4, "centre_eV": -7.22, "lower_mark_eV": -10.2, "upper_mark_eV": -3.9}, "N 2p": {"electrons_per_atom": 4.1, "centre_eV": -4.38, "lower_mark_eV": -9.2, "upper_mark_eV": -1.2}}, "shares_within_0.3_eV_of_the_valence_band_top_percent": {"N 2p": 96, "P 3p": 1, "the rest": 3}, "shares_within_0.3_eV_of_the_conduction_band_bottom_percent": {"P 3p": 34, "N 2p": 32, "the rest": 34}, "shares_of_the_highest_filled_state_percent": {"N 2p": 97, "the rest": 2}, "shares_of_the_lowest_empty_state_percent": {"P 3p": 35, "N 2p": 30, "the rest": 36}}, "ground_state": {"method": "r²SCAN", "program": "our DFT code", "energy_above_hull_meV_per_atom": 88, "magnetic_order": "none"}, "notes_on_the_results": {"notes": ["What a shell has below the lowest energy that is counted, as in the 2s bands of N, O and F, is left out, so its count can be short. That limit may run through a band here, so the marks and centres of P 3p may depend on it.", "The remaining notes are on the crystal's structure and ground state.", "The crystal lies 88 meV per atom above another structure of this formula, one from the Materials Project in space group C2/c."]}, "run_times": {"this_property": ["Our DFT code, r²SCAN single point with density of states (8 atoms, 10×10×10 k-mesh, 22×22×22 k-mesh for the density of states): 23 s on 16 vCPUs (AMD EPYC)."]}}